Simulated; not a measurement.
{"material": "amorphous B₅₂H₂₃N₁₅Si₁₀ at 2.345 g/cm³", "family": "covalent amorphous films", "design": {"base": "B", "second": "Si", "second_percent": 10, "third": "H", "third_percent": 23, "fourth": "N", "fourth_percent": 15, "packing": 96}, "nominal_atomic_percent": {"B": 52.0, "H": 23.0, "N": 15.0, "Si": 10.0}, "method": "One cell of this glass, which learned potentials quenched from the melt and DFT then relaxed. One cell's values scatter about the glass's. Springs hindered gas molecules from forming while it was hot, and where there is Si they also hinder any O from bonding to C or H. The density is an input. So fast a quench leaves far more dangling bonds than a real film has, and the composition may really crystallise or unmix. VASP then calculated the cells in r²SCAN+rVV10 at one k-point, without spin. A cell counts as relaxed if no force is over 0.15 eV/Å. A learned potential proposes how the ions follow a strain or a field, and directions in which it slides are pinned. That can leave one cell's modulus a fifth too high. The moduli are Voigt's averages, an upper bound. Neighbours are counted within 0.4 Å of the sum of their covalent radii but not across four-membered rings, and their means are over the atoms other than hydrogen. The mean bond length averages each kind of bond's median, and leaves out bonds to hydrogen. The formation energy is from the elements' crystals and molecules, whose runs had their own cutoff and k-meshes, with no correction. The electrons' responses are plain r²SCAN's. The spectrum is of independent electrons on a finer mesh, with the empty bands raised by HSE06's shift. The index is at 633 nm, from ε∞ in a finite field, with that spectrum's dispersion. A defect's absorption can pull a cell's index below √ε∞.", "check_against_measurements": {"summary": "Against measurements on deposited films, at their measured densities, this method's mean error, and its root-mean-square error in a change, were: Young's modulus 15% high and 31% (9 cases, and 4 with no value); index 31% high and 76% (10 cases, and 7 with no value); dielectric constant κ 4% low and 23% (13 cases, and 1 with no value). Over amorphous materials of all sorts, they were 1% high and 2% for 50 bond lengths, and 1% high and 13% for 53 coordination numbers. The index did no better than predicting no change. No formation energy or thermal conductivity was compared.", "properties": {"Young's modulus": {"bar": "missed, with an error in a change of 31%, against a bar of 22% and 143% for predicting no change", "least_change_taken_as_resolved": "37%"}, "dielectric constant κ": {"bar": "missed, with an error in a change of 23%, against a bar of 15% and 40% for predicting no change", "least_change_taken_as_resolved": "27%"}, "mean bond length": {"bar": "missed, with an error in a change of 2.7% among films, against a bar of 2% and 22% for predicting no change", "least_change_taken_as_resolved": "4%"}, "mean coordination number": {"bar": "missed, with an error in a change of 13% (15% among films), against a bar of 10% and 69% for predicting no change", "least_change_taken_as_resolved": "17%"}}, "failed": {"refractive index": "an error in a change of 76%, against a bar of 3.5% and 18% for predicting no change"}}, "atoms_in_the_cell": {"B": 61, "H": 27, "N": 18, "Si": 12}, "density_g_per_cm3": 2.345, "youngs_modulus_gpa": 226.956, "mean_coordination": 4.912, "mean_bond_length_angstrom": 1.744, "formation_energy_ev_per_atom": -0.188, "pressure_gpa": 6.253, "static_dielectric_constant": 11.335, "refractive_index": 2.891, "bulk_modulus_gpa": 146.993, "shear_modulus_gpa": 91.318, "electronic_dielectric_constant": 7.694, "hse06_gap_between_levels_at_gamma_ev": 0.953, "failures": [], "structure_from_the_learned_potential": {"cubic_cell_side_angstrom": 9.667, "positions_angstrom": {"B": [[3.776, 0.658, 4.199], [7.549, 1.498, 3.823], [1.994, 2.102, 7.343], [2.605, 4.224, 5.511], [5.411, 6.358, 7.521], [8.308, 5.416, 0.472], [4.043, 9.412, 6.332], [0.048, 6.541, 2.77], [8.585, 8.122, 9.384], [4.201, 6.12, 8.765], [2.055, 6.71, 6.777], [2.568, 6.06, 8.27], [1.621, 7.933, 0.588], [7.651, 6.943, 0.417], [0.285, 9.488, 3.994], [4.236, 3.824, 5.796], [9.265, 2.343, 4.897], [2.016, 2.142, 0.213], [0.492, 7.927, 8.789], [3.478, 4.492, 8.511], [0.301, 5.223, 0.171], [9.336, 5.203, 1.804], [5.785, 0.079, 6.393], [0.387, 8.724, 5.583], [7.2, 4.462, 2.8], [1.241, 6.19, 1.446], [0.434, 6.068, 4.422], [9.065, 7.393, 5.782], [3.656, 7.938, 1.95], [8.872, 1.943, 6.553], [0.863, 1.697, 6.098], [5.522, 4.825, 6.603], [4.727, 4.088, 2.854], [5.597, 8.748, 5.04], [6.399, 2.112, 2.771], [2.269, 3.454, 2.358], [3.727, 7.197, 7.355], [0.951, 1.43, 4.372], [3.239, 6.873, 5.553], [8.465, 8.074, 1.531], [4.594, 3.572, 7.463], [8.154, 0.327, 6.29], [1.908, 4.942, 6.989], [1.919, 5.789, 5.32], [7.108, 0.179, 4.996], [0.163, 8.869, 0.622], [8.49, 3.349, 7.586], [5.224, 4.85, 8.351], [0.572, 7.936, 2.018], [8.073, 9.579, 3.448], [7.56, 1.869, 5.475], [2.971, 3.472, 6.998], [8.537, 8.824, 4.933], [1.33, 6.485, 9.344], [8.089, 6.355, 1.967], [3.754, 5.358, 4.835], [0.744, 7.768, 6.967], [9.229, 1.286, 3.406], [9.04, 6.475, 8.908], [4.919, 6.47, 5.869], [1.623, 0.244, 5.394]], "H": [[1.754, 4.196, 3.121], [5.971, 4.436, 9.238], [5.283, 1.187, 6.441], [4.694, 3.006, 5.086], [6.5, 7.044, 0.219], [2.713, 1.191, 7.601], [7.825, 4.583, 5.003], [2.282, 5.787, 1.831], [5.028, 9.272, 4.098], [9.116, 6.23, 5.263], [0.92, 8.724, 3.045], [7.233, 1.266, 8.613], [0.232, 0.379, 0.761], [7.821, 8.744, 8.595], [6.378, 7.015, 7.717], [2.525, 8.847, 7.549], [1.802, 2.024, 3.835], [4.612, 1.486, 4.351], [8.704, 6.098, 7.841], [4.393, 6.512, 0.185], [3.175, 7.762, 4.803], [2.342, 0.14, 2.719], [8.108, 7.166, 6.44], [3.12, 3.997, 9.529], [5.106, 2.551, 7.808], [2.02, 3.42, 4.898], [2.967, 7.471, 2.788]], "N": [[5.527, 9.303, 9.549], [3.081, 0.19, 5.405], [4.446, 5.358, 3.5], [3.692, 3.246, 2.32], [3.019, 8.375, 0.726], [8.434, 2.369, 0.549], [3.25, 0.528, 2.883], [6.109, 3.553, 2.769], [8.764, 4.039, 2.651], [1.447, 2.701, 1.459], [7.589, 9.031, 2.188], [3.24, 1.349, 0.225], [5.082, 7.915, 2.194], [5.597, 1.223, 1.993], [1.222, 2.451, 8.683], [7.004, 5.865, 2.827], [3.556, 8.782, 7.642], [5.702, 7.306, 4.923]], "Si": [[9.421, 2.505, 1.931], [6.556, 0.01, 8.222], [3.952, 1.627, 1.793], [9.321, 4.234, 4.366], [7.728, 3.74, 9.347], [5.566, 6.667, 3.323], [9.191, 1.794, 8.762], [6.008, 9.242, 1.601], [0.142, 0.142, 7.352], [7.134, 3.729, 6.185], [3.823, 9.425, 9.334], [0.581, 4.112, 8.209]]}}, "structure_relaxed_by_dft": {"cubic_cell_side_angstrom": 9.667, "positions_angstrom": {"B": [[3.835, 0.636, 4.177], [7.531, 1.487, 3.826], [1.984, 2.019, 7.336], [2.596, 4.2, 5.506], [5.428, 6.332, 7.536], [8.344, 5.405, 0.482], [4.08, 9.404, 6.328], [0.101, 6.542, 2.771], [8.609, 8.147, 9.405], [4.206, 6.067, 8.806], [2.035, 6.642, 6.814], [2.596, 6.005, 8.273], [1.685, 7.922, 0.52], [7.674, 6.956, 0.405], [0.285, 9.505, 4.02], [4.255, 3.874, 5.772], [9.218, 2.324, 4.922], [2.047, 2.13, 0.22], [0.526, 7.98, 8.811], [3.512, 4.443, 8.534], [0.329, 5.216, 0.161], [9.346, 5.208, 1.83], [5.761, 0.263, 6.338], [0.449, 8.724, 5.564], [7.21, 4.451, 2.794], [1.286, 6.199, 1.441], [0.399, 6.078, 4.448], [9.112, 7.394, 5.75], [3.679, 7.976, 1.958], [8.791, 1.913, 6.541], [0.789, 1.626, 6.153], [5.537, 4.827, 6.635], [4.736, 4.08, 2.847], [5.562, 8.792, 5.024], [6.412, 2.108, 2.744], [2.282, 3.445, 2.354], [3.752, 7.133, 7.354], [0.945, 1.443, 4.418], [3.191, 6.855, 5.53], [8.499, 8.048, 1.549], [4.578, 3.547, 7.446], [7.72, 0.393, 6.463], [1.87, 4.903, 6.968], [1.879, 5.767, 5.326], [7.062, 0.148, 4.915], [0.235, 8.867, 0.642], [8.495, 3.331, 7.606], [5.249, 4.812, 8.366], [0.626, 7.923, 2.031], [8.136, 9.578, 3.476], [7.469, 1.898, 5.471], [2.96, 3.429, 6.986], [8.513, 8.855, 5.083], [1.375, 6.452, 9.352], [8.071, 6.328, 1.935], [3.695, 5.37, 4.788], [0.75, 7.786, 6.965], [9.221, 1.275, 3.406], [9.061, 6.47, 8.935], [4.867, 6.479, 5.889], [1.683, 0.196, 5.354]], "H": [[1.759, 4.194, 3.111], [6.018, 4.376, 9.238], [5.385, 1.374, 6.08], [4.722, 3.085, 5.022], [6.518, 7.059, 0.204], [2.711, 1.117, 7.606], [7.81, 4.572, 5.04], [2.323, 5.788, 1.847], [4.976, 9.283, 4.06], [9.018, 6.212, 5.213], [0.97, 8.732, 3.042], [6.757, 1.671, 8.594], [0.304, 0.382, 0.787], [7.866, 8.9, 8.817], [6.378, 7.03, 7.705], [2.554, 8.808, 7.507], [1.825, 2.001, 3.878], [4.647, 1.502, 4.284], [8.748, 6.078, 7.864], [4.377, 6.449, 0.239], [3.148, 7.781, 4.82], [2.328, 0.167, 2.732], [8.258, 7.251, 6.569], [3.15, 3.944, 9.549], [5.092, 2.517, 7.749], [2.049, 3.397, 4.857], [2.959, 7.521, 2.786]], "N": [[5.563, 9.255, 9.528], [3.132, 0.224, 5.405], [4.443, 5.358, 3.482], [3.701, 3.23, 2.323], [3.068, 8.359, 0.698], [8.464, 2.319, 0.529], [3.271, 0.493, 2.867], [6.126, 3.551, 2.739], [8.772, 4.024, 2.659], [1.453, 2.694, 1.455], [7.629, 8.996, 2.225], [3.272, 1.341, 0.217], [5.105, 7.914, 2.201], [5.632, 1.212, 1.946], [1.245, 2.397, 8.687], [7.036, 5.868, 2.854], [3.576, 8.717, 7.61], [5.674, 7.324, 4.946]], "Si": [[9.433, 2.494, 1.931], [6.36, 0.322, 8.194], [3.979, 1.613, 1.792], [9.281, 4.231, 4.394], [7.794, 3.715, 9.36], [5.575, 6.671, 3.34], [9.25, 1.755, 8.752], [6.057, 9.221, 1.591], [9.477, 0.059, 7.301], [7.124, 3.726, 6.232], [3.853, 9.421, 9.3], [0.584, 4.083, 8.219]]}}, "run_times": ["melt and quenches on learned NEPs in LAMMPS, and an anneal on PET-MAD-S 1.6, 6 runs (118 to 122 atoms): 8,663 to 8,909 s each on 4 vCPUs (AMD EPYC).", "r²SCAN+rVV10 relaxation in VASP, 6 runs (118 to 122 atoms): 322 to 920 s each on 16 vCPUs (AMD EPYC, Intel Xeon).", "r²SCAN response to a field in VASP, 4 runs (118 to 122 atoms): 607 to 1,106 s each on 16 vCPUs (AMD EPYC, Intel Xeon).", "r²SCAN+rVV10 force constants in VASP, 4 runs (118 to 122 atoms): 364 to 807 s each on 16 vCPUs (AMD EPYC, Intel Xeon).", "r²SCAN+rVV10 elastic constants in VASP, 6 runs (118 to 122 atoms): 692 to 1,438 s each on 16 vCPUs (AMD EPYC, Intel Xeon).", "HSE06 levels in VASP, 4 runs (118 to 122 atoms): 55 to 100 s each on 16 vCPUs (AMD EPYC).", "r²SCAN optical spectrum in VASP, 4 runs (118 to 122 atoms): 211 to 409 s each on 16 vCPUs (AMD EPYC, Intel Xeon)."]}